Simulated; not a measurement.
{"formula": "Rb2CeInBr6", "space_group": "P2_1/c", "property": "Bader charges", "method": {"name": "r²SCAN+U (U = 1 eV on Ce), with Bader's analysis of the density", "program": "our DFT code", "known_error": "In our tests on over 100 crystals, our DFT code's and VASP's mean charges of an element differed by 0.01 e in the median, and by about 0.3 e at most, in perchlorates, where our DFT code's match a calculation with all the electrons."}, "notes": ["A Bader charge is not an oxidation state: in a salt it's usually smaller, and in an alloy it also counts how the atoms share the space.", "Our own script averages the atoms' charges, and gives any maximum of the density on a bond between two like atoms of a non-metal or metalloid to those atoms.", "The remaining notes are on the crystal's structure and ground state.", "In our tests on UO₂, CeO₂ and CeF₃, the gap in r²SCAN+U was about 1 to 3 eV too narrow (against the measured gaps in Chen and Kaltsoyannis, J. Phys. Chem. C 126, 11426, 2022; Lukens et al., Chemical Science, 2023; and Itoh et al., Journal of Luminescence, 2009).", "r²SCAN+U can choose the wrong magnetic order, or give one to a crystal that really has none."], "caution": "The crystal's structure or ground state is in some doubt; see the notes after the results.", "structure": {"cell": {"a": 7.949, "b": 8.668, "c": 13.684, "beta": 122.89}, "sites": [["Rb", "4e", 0.2905, 0.0856, 0.7545], ["Ce", "2a", 0, 0, 0], ["In", "2d", 0.5, 0, 0.5], ["Br", "4e", 0.1118, 0.0461, 0.2391], ["Br", "4e", 0.2347, 0.7142, 0.0663], ["Br", "4e", 0.3534, 0.1767, 0.0529]], "relaxed_in": "r²SCAN+U (U = 1 eV on Ce)", "starting_structure": "a calculated one from the Alexandria database"}, "values": {"mean_charges_e": {"Rb": 0.87, "Ce": 1.98, "In": 0.76, "Br": -0.75}, "mean_basin_volumes_Å3": {"Rb": 30.6, "Ce": 21.1, "In": 31.9, "Br": 45.3}}, "ground_state": {"method": "r²SCAN+U", "program": "our DFT code", "energy_above_hull_meV_per_atom": 31, "magnetic_order": "ferromagnetic", "kind_of_order_is_decided_in_this_method": false}, "notes_on_the_results": {"notes": ["The basins leave out 3% of the cell, where the density is under 0.001 electrons per bohr³.", "The remaining notes are on the crystal's structure and ground state.", "The magnetic order is undecided, since the lowest states are too close to rank with confidence. The spins lie 7.9 Å or more apart and hardly couple, so they would be paramagnetic at all but the lowest temperatures."]}, "run_times": {"this_property": ["Our DFT code, r²SCAN+U single point with Bader charges (20 atoms, 60 k-points, spin-polarised): 2.2 min on 16 vCPUs (Intel Xeon)."]}}